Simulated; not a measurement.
{"formula": "BiZnO2I", "space_group": "P2_1/m", "property": "spin–orbit splittings at the band edges", "method": {"name": "r²SCAN with spin–orbit coupling", "program": "dft", "known_error": "In our tests on 11 semiconductors with no atom heavier than tellurium, r²SCAN's split-off energies were typically 5% under the measured ones (in Carrier and Wei, arXiv:cond-mat/0403409), while its gaps are usually too narrow, and its spin splittings have had only one test against measurement (Sakano et al., arXiv:1205.3005)."}, "notes": ["The bands, and so the gap, were made self-consistent with spin–orbit coupling, with no atom moved.", "The crystal has an inversion, which with time reversal keeps every level twofold, so no band's spins are split.", "Coordinates of k are in the reciprocal axes of the conventional cell.", "The remaining notes are on the crystal's structure and ground state.", "Without spin–orbit coupling, a wide gap in r²SCAN+rVV10 of an oxide of Bi is typically within about 10% of the measured edge of absorption.", "With spin–orbit coupling a gap in r²SCAN+rVV10 is usually too narrow, so it needn't be nearer the real one than the gap without."], "values": {"r²SCAN_gap_without_the_coupling_eV": 2.96, "r²SCAN_gap_with_the_coupling_eV": 2.26, "valence_top_at": "near k = (0.25, 0, 0)", "conduction_bottom_at": "near k = (0, 0.27, 0.5)", "valence_spin_splitting_meV": 0, "valence_spin_splitting_coefficient_α_eV_Å": 0, "conduction_spin_splitting_meV": 0, "conduction_spin_splitting_coefficient_α_eV_Å": 0}, "structure": {"cell": {"a": 7.071, "b": 4.167, "c": 7.151, "beta": 93.63}, "sites": [["Bi", "2e", 0.1778, 0.25, 0.1274], ["Zn", "2e", 0.079, 0.25, 0.6336], ["O", "2e", 0.0066, 0.25, 0.3638], ["O", "2e", 0.9553, 0.25, 0.8869], ["I", "2e", 0.4429, 0.25, 0.731]], "relaxed_in": "r²SCAN+rVV10", "starting_structure": "a calculated one from the Alexandria database"}, "ground_state": {"method": "r²SCAN+rVV10", "program": "dft", "energy_above_hull_meV_per_atom": 79, "magnetic_order": "none"}, "notes_on_the_results": {"notes": ["Without the coupling, neither edge is a threefold level that lies clear of the other bands, so no split-off energy is given."]}, "run_times": {"this_property": ["r²SCAN single point, 2 runs (10 atoms): 8 s (48 k-points) and 14 s (192 k-points) on 4 vCPUs (Intel Xeon).", "r²SCAN single point with band energies (10 atoms, 48 k-points, bands at 101 k-points): 4 s on 16 vCPUs (AMD EPYC).", "r²SCAN single point with band energies (10 atoms, 48 k-points, bands at 36 k-points): 16 s on 4 vCPUs (Intel Xeon).", "r²SCAN+SOC single point with band energies (10 atoms, 48 k-points, with a search for the band edges over many further k-points): 11 s on 16 vCPUs (Intel Xeon).", "Together these used 6.5 vCPU-minutes."]}}